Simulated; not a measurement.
{"material": "amorphous Hf₆₇Ga₂₇Zr₆ oxide", "nominal_atomic_percent": {"Ga": 9.42, "Hf": 23.39, "O": 65.1, "Zr": 2.09}, "how_its_cells_were_made": "The learned potential PET-MAD-S 1.6 cooled 6 melts of about 102 atoms (starting temperature 4100 to 4500 K) at 90 to 98 K/ps, with its pressure corrected to DFT's, to 45% of their starting temperature, and then to 300 K in a few ps. VASP, in r²SCAN+rVV10 without spin, then relaxed each glass's atoms and volume at 0 K. Springs kept the hot anions from pairing. So fast a quench leaves more disorder than a real glass has, and the composition may really crystallise or unmix.", "cell": "Number 2 of 6. One cell's values scatter about the glass's.", "atoms_in_the_cell": {"Ga": 10, "Hf": 24, "O": 67, "Zr": 2}, "structure": {"method": "A learned potential's quench, last relaxed in r²SCAN+rVV10 by our DFT code.", "cubic_cell_side_angstrom": 10.732, "positions_angstrom": {"Ga": [[8.08, 2.3, 7.99], [10.21, 4.7, 6.21], [10.03, 8.78, 9.48], [0.33, 2.95, 8.29], [2.13, 4.53, 5.16], [1.44, 0.65, 10.21], [4.65, 7.47, 7.58], [4.22, 3.84, 6.88], [6.9, 3.14, 3.07], [9.12, 7.94, 2.65]], "Hf": [[4.15, 1.0, 1.89], [8.06, 7.98, 6.16], [2.98, 1.11, 5.04], [7.04, 8.34, 9.5], [3.41, 3.37, 9.97], [4.78, 0.49, 8.41], [1.86, 8.96, 1.94], [7.31, 0.82, 5.43], [6.51, 1.62, 0.08], [6.06, 8.71, 1.92], [6.8, 5.44, 0.81], [4.67, 9.39, 5.29], [9.39, 2.91, 0.47], [2.02, 9.81, 7.51], [0.64, 5.8, 0.59], [9.09, 5.85, 8.77], [0.73, 7.96, 5.24], [1.2, 2.17, 2.39], [1.78, 6.18, 8.28], [7.28, 4.64, 6.06], [9.98, 4.49, 3.16], [10.56, 0.83, 5.82], [9.14, 0.25, 2.48], [3.72, 6.79, 0.4]], "O": [[4.3, 2.72, 8.28], [1.71, 7.64, 0.48], [2.8, 2.86, 1.1], [8.19, 4.16, 7.88], [5.41, 5.17, 6.64], [1.65, 2.4, 9.39], [5.41, 8.23, 3.72], [3.21, 2.26, 3.29], [4.69, 4.81, 0.08], [8.97, 4.25, 4.86], [9.5, 7.94, 4.59], [0.04, 6.98, 9.49], [4.16, 9.34, 7.48], [6.82, 9.57, 5.71], [0.33, 3.91, 1.4], [0.58, 10.01, 9.18], [6.95, 2.63, 6.26], [8.97, 6.11, 6.69], [9.8, 2.33, 2.71], [6.47, 7.62, 7.66], [7.32, 3.47, 10.7], [5.79, 10.67, 1.38], [2.92, 0.04, 9.13], [3.85, 8.48, 1.58], [3.17, 3.0, 5.68], [7.48, 6.23, 9.84], [8.82, 8.15, 8.15], [9.15, 0.26, 4.51], [8.13, 4.27, 2.15], [6.67, 1.52, 8.83], [5.48, 2.75, 1.87], [5.22, 5.84, 2.24], [0.13, 9.63, 6.32], [10.25, 6.34, 2.27], [5.93, 9.95, 9.42], [2.7, 5.02, 7.01], [5.72, 7.52, 0.2], [4.89, 0.66, 6.19], [7.21, 1.44, 3.55], [1.77, 8.02, 3.62], [2.1, 5.06, 9.95], [1.08, 0.96, 4.1], [8.79, 0.93, 6.9], [2.32, 0.2, 1.37], [4.21, 10.7, 3.69], [9.59, 2.31, 9.22], [8.6, 8.95, 10.59], [1.6, 7.79, 7.15], [8.27, 1.16, 0.87], [9.71, 4.85, 10.43], [4.49, 1.56, 10.48], [3.61, 6.97, 9.01], [0.69, 5.83, 5.33], [7.85, 9.46, 2.67], [7.57, 7.06, 1.93], [4.25, 7.42, 5.79], [10.47, 9.37, 2.15], [2.66, 9.73, 5.48], [10.73, 2.87, 6.47], [2.54, 5.58, 1.63], [3.51, 5.17, 4.14], [1.72, 0.94, 6.77], [0.17, 4.84, 8.02], [1.05, 3.77, 3.81], [7.07, 6.59, 5.16], [0.18, 1.31, 0.75], [6.17, 4.3, 4.25]], "Zr": [[3.84, 4.23, 2.35], [5.23, 6.26, 4.37]]}}, "density": {"method": "The volume that VASP's r²SCAN+rVV10 gave after the learned potential's quench.", "known_error": "It was 4% from the measured density (root mean square) in 45 oxide glasses and dense films.", "g_per_cm3": 8.38}, "thermal_conductivity": {"method": "Calculated by the harmonic theory of Allen and Feldman, in r²SCAN+rVV10 without spin, by our plane-wave PAW DFT code. That relaxed the cell's atoms again at its volume, to 0.003 eV/Å, and found its force constants by perturbation theory, at 500 eV and Γ. They were interpolated to 4×4×4 wavevectors, with the long-ranged forces of the Born charges. A mode's diffusivity sums its couplings to the others by the heat flux, and we gave that sum's delta function a Gaussian's standard deviation of 1.1 meV, which is four spacings of the lower half of the modes. The modes have Bose–Einstein statistics, and the structure is frozen at every temperature. Anharmonicity, the long free paths of sound waves, any electrons' heat and a film's interfaces are left out.", "known_error": "It usually reads low, and it failed its check on films. For about 55 bulk oxide glasses at room temperature, it gave a median 0.8 of the measured value, and 0.65 to 1.1 for eight in ten. About a quarter of those were measured as diffusivities, which we multiplied by our own heat capacities. For 19 oxide and nitride films the median was 0.8 too, but that range was 0.5 to 1.6, and it predicted the changes between one laboratory's films no better than assuming none. In–Zn and In–Ga–Zn oxides read 0.45 to 0.75, and no oxide of Hf or Zr could be checked. Other temperatures are nearly unchecked, and the cold values can be much lower still, as Si₃N₄'s was at 100 K.", "at_300_k_w_per_m_k": 0.86, "along_x_y_and_z_at_300_k_w_per_m_k": [0.885, 0.849, 0.847], "by_temperature_w_per_m_k": {"100 K": 0.415, "150 K": 0.577, "200 K": 0.702, "250 K": 0.793, "300 K": 0.86, "400 K": 0.944, "500 K": 0.992, "600 K": 1.02}}, "dielectric_response": {"method": "Perturbation theory in r²SCAN+rVV10 by our DFT code, on a shifted 2×2×2 mesh, with the ions' part from the harmonic modes at Γ. One soft mode can dominate that part in a cell.", "known_error": "These weren't themselves checked against measurements. In 356 oxide cells both constants were a median 2% above those of a method in VASP, whose static constant erred by about 25% against measured oxides. That one was 1.6 to 1.8 times too high for five of nine films with much La or Zr, and only 0.4 to 0.6 of the four highest measured constants, those of Nb₂O₅, SrTa₂O₆, LaLuO₃ and a bismuth borate.", "electronic_dielectric_constant": 4.26, "static_dielectric_constant": 18.2, "mean_born_charges_e": {"Ga": 3.17, "Hf": 4.92, "O": -2.38, "Zr": 4.97}}, "run_times": ["r²SCAN+rVV10 relaxation, perturbation theory with a field and Allen–Feldman sums in our DFT code (103 atoms): 768 s on 16 vCPUs (AMD EPYC)."]}